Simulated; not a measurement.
{"formula": "AgGa2Se4", "space_group": "I-4", "property": "orbital make-up of the electronic states", "method": {"name": "r²SCAN+rVV10, with Löwdin's projections of the states", "program": "our DFT code", "known_error": "In our tests on 61 crystals, our DFT code and VASP agreed within 0.05 eV on a centre and 1 point on a share nine times in ten, but another choice of orbitals often changes a share by 10 to 60% of itself, and typically moves a centre by 0.1 eV, or by 0.3 for an early metal's d and 0.7 for a metal's p."}, "notes": ["Our DFT code projects the states on free atoms' orbitals, made orthogonal by Löwdin's method, and our own script averages over energy, so counts and shares are approximate.", "A shell's centre is the mean energy of the middle 80% of its filled states, over all its element's atoms, and its marks are the means around their 10% and 90% points. Its count includes its share of the bonds, so a formally empty shell has one too.", "Energies are from the Fermi level, and states are counted down to −12 eV, or −17 for Ga 4s, Ga 4p and Se 4p. A shell may have gaps between its marks, so its centre is a mean and needn't be a level. Weight in a distant band can pull a mark far out, and the centre too.", "Densities of states are of both spins, and are converged to about 5%, except beside narrow peaks and in dips. Those at the Fermi level are averaged over about 0.1 eV, so beside a steep edge they take in its tail.", "The rest of the states lies in shells that aren't named, such as most elements' outer s, or in no orbital, as between the atoms. Most metals' empty p shells aren't projected on, so their neighbours' counts and shares take in part of that weight.", "These states are calculated without spin–orbit coupling, which would split Se 4p."], "caution": "The crystal's structure or ground state is in some doubt; see the notes after the results.", "values": {"filled_shells": {"Ag 4d": {"electrons_per_atom": 9.7, "centre_eV": -3.47, "lower_mark_eV": -4.2, "upper_mark_eV": -1.5}, "Ga 4s": {"electrons_per_atom": 1.0, "centre_eV": -7.07, "lower_mark_eV": -13.3, "upper_mark_eV": -3.9}, "Ga 4p": {"electrons_per_atom": 1.8, "centre_eV": null, "lower_mark_eV": null, "upper_mark_eV": -1.4}, "Se 4p": {"electrons_per_atom": 4.5, "centre_eV": -2.35, "lower_mark_eV": -5.3, "upper_mark_eV": -0.4}}, "states_at_the_fermi_level_per_eV_per_atom": 0.75, "mean_states_per_eV_per_atom_in_ranges_from_the_fermi_level": {"−1.5 to 0 eV": 0.77, "−0.3 to 0 eV": 0.82, "0 to 0.3 eV": 0.48, "0 to 1.5 eV": 0.095}, "shares_at_the_fermi_level_percent": {"Se 4p": 82, "Ag 4d": 12, "Ga 4p": 2, "the rest": 3}, "states_at_the_fermi_level_per_eV_per_atom_of_its_element": {"Ag 4d": 0.65, "Ga 4s": 0.009, "Ga 4p": 0.053, "Se 4p": 1.08}}, "structure": {"cell": {"a": 5.826, "c": 10.254}, "sites": [["Ag", "2a", 0, 0, 0], ["Ga", "2b", 0, 0, 0.5], ["Ga", "2c", 0, 0.5, 0.25], ["Se", "8g", 0.2282, 0.2436, 0.637]], "relaxed_in": "r²SCAN+rVV10", "starting_structure": "a calculated one from the Alexandria database"}, "ground_state": {"method": "r²SCAN+rVV10", "program": "our DFT code", "energy_above_hull_meV_per_atom": 84, "magnetic_order": "ferromagnetic", "kind_of_order_is_decided_in_this_method": false}, "notes_on_the_results": {"notes": ["Part of Ga 4p lies far down, among the s bands, which pull its lower mark down to −12.8 eV, and can pull its centre too, which comes out at −5.44 eV, so neither is given as a value.", "Within 1.5 eV of the Fermi level the density of states, per eV and atom and averaged over about 0.1 eV, is highest (0.87) at the lower end of that range. Within 1.5 eV of the Fermi level it is lowest (0.000) at +1.30 eV.", "The remaining notes are on the crystal's structure and ground state.", "The magnetic order is undecided, since no order with opposed spins was tried. DFT often gives a metal weak moments that the real one lacks, so this one's may not be real."]}, "run_times": {"this_property": ["Our DFT code, r²SCAN+rVV10 single point with density of states (7 atoms, 7×7×7 k-mesh, 13×13×13 k-mesh for the density of states, spin-polarised): 2.0 min on 16 vCPUs (Intel Xeon)."]}}